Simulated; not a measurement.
{"material": "amorphous SiO₂/largely crystalline HfO₂ with an oxide layer of 75% Ta and 25% Gd", "family": "dipole layers between amorphous silica and largely crystalline hafnia", "design": {"dopant": "Gd", "codopant": "Ta", "share": 75}, "added_cations_1e14_per_cm2": {"Gd": 1.81, "Ta": 5.44}, "method": "Learned potentials made this structure. NEP89 quenched the two films, and PET-MAD relaxed them, and then, with every mass set to 25 u, melted the middle of the stack at 5000 K, held it at 3200 K for 4.5 ps, cooled it to 1400 K in 9 ps and then to 100 K, and relaxed it. r²SCAN in VASP at 420 eV (PAW, Γ point, dipole correction) then relaxed it for up to 12 steps, towards 0.12 eV/Å. Atoms tagged 0 stayed where the potentials put them, and those tagged 2 moved as one body. A threshold shift is the vacuum step of a blank, which is the same stack with a layer of HfO₂, less this stack's. The learned potential is poor for open 4f shells, so it melted Y in place of Gd, and only the DFT relaxation tells the two apart. There Gd is trivalent, with its 4f electrons held in the core, so their levels are left out of the gap. Our DFT code has no PAW file of Eu, Gd or Yb with 4f in the core, so VASP calculated these cells. The undoped ones are our DFT code's.", "check_against_measurements": "This method missed its check: for six elements, differences between mean shifts were 0.32 V off, where 0.25 was allowed and predicting no change gives 0.44. That supports a large change's direction, and not its size. The other quantities are unchecked. Measured with Gd alone, in other stacks: about −0.35 V from a cap of unknown dose, though +0.11 V without the gate's silicon overlayer (Caraveo-Frescas et al., Applied Physics Letters, 2012).", "limits": "There is no silicon channel, gate metal or fixed charge, and the layer was put at the interface by hand. The potentials have no explicit long-range electrostatics. PET-MAD's energies favour large dipoles more than r²SCAN's do, so it probably exaggerates differences between layers. The slab's free faces can set its gap. The melt's height is fixed by an assumed volume for each oxide, which the added thickness mostly repeats.", "note": "This is one small glass. Its step scatters from glass to glass by 0.6 to 1.2 V, depending on the layer, so only the mean of many is a prediction. A state's shares are of its weight inside VASP's PAW spheres, and another division would give other shares.", "zero_of_the_shifts": "The blank only adds HfO₂ to HfO₂, which should shift nothing, yet its vacuum step lies 0.26 ± 0.05 V from that of the stack with no layer, for an unknown cause. So the zero of these shifts is unsure by about that much, and those from the blank were mostly more negative than the measured ones. This layer's mean shift is negative from the blank and positive from the stack with no layer, so the calculation doesn't show which way it moves a threshold.", "threshold_shift_of_all_cells_V": {"mean": -0.2, "standard_error": 0.069, "cells": 125, "mean_from_the_stack_with_no_layer": 0.067}, "r2SCAN": {"vacuum_step_hafnia_less_silica_eV": -0.74, "slab_gap_eV": 3.953, "highest_filled_state_shares": {"O": 0.95, "Si": 0.0, "Hf": 0.05, "Ta": 0.0, "Gd": 0.0}, "lowest_empty_state_shares": {"O": 0.13, "Si": 0.0, "Hf": 0.11, "Ta": 0.74, "Gd": 0.01}, "threshold_shift_V": -0.809, "largest_force_left_eV_per_angstrom": 0.287, "dopants": {"Gd": {"effective_coordination_number": 6.03, "oxygen_bond_angstrom": 2.322, "share_of_its_oxygens_on_Si": 0.15, "share_of_its_oxygens_on_Hf": 0.54}, "Ta": {"effective_coordination_number": 4.55, "oxygen_bond_angstrom": 1.915, "share_of_its_oxygens_on_Si": 0.22, "share_of_its_oxygens_on_Hf": 0.43}}, "Si_O_Si_bridges": 45, "oxygens_on_one_Si": 6, "O_O_bonds": 0}, "structure_from_the_learned_potentials": {"cell_angstrom": [10.5, 10.5, 30.0], "elements": "O O Si O O O O O O O Si O O O Si Si O O Si Si O O Si Si O O Si O Si Si O Si Si Si Si Si O Si Si O Si O Si O O O O O Si O O O O O O Si O O O O O O O Si O O Si O O O O O Hf O O Hf O O O O O Hf Hf Hf O Hf O O O O Hf O O O Hf O O Hf Hf O O O O O O O Hf O O O Hf Hf Hf O O O O O O O O Hf O O O Hf Hf Hf O Hf O Hf O O Hf O O O O Hf Hf Hf O O O Ta O O Ta O Ta O O O O O O O O O Gd Ta O O Gd O O Ta Ta O", "tags": "01011101001011010000100101111100011100000000010100001111011111011111100021121221221111222221221111221121121221112112212122112112122221121122122111111111111111111111111111", "positions_angstrom": [[8.918, 8.432, 8.552], [3.4, 0.103, 12.559], [9.775, 1.052, 7.318], [7.912, 10.158, 10.298], [9.573, 8.304, 11.152], [5.571, 0.555, 11.213], [4.837, 8.443, 8.15], [2.579, 6.978, 14.675], [6.283, 1.078, 8.766], [0.777, 1.049, 6.731], [5.812, 7.37, 11.318], [5.702, 6.305, 5.722], [0.344, 0.72, 11.467], [4.878, 6.689, 10.16], [7.134, 6.383, 6.594], [0.031, 0.645, 13.07], [3.78, 4.45, 5.467], [2.109, 9.531, 5.606], [1.842, 8.138, 6.448], [5.511, 2.351, 8.12], [8.709, 7.676, 13.683], [2.535, 3.349, 7.42], [4.111, 5.93, 6.118], [8.474, 3.485, 10.618], [6.579, 3.515, 7.898], [10.386, 9.562, 13.356], [0.248, 1.697, 10.179], [4.883, 4.264, 11.715], [9.96, 8.157, 12.711], [8.418, 8.645, 10.078], [4.159, 5.885, 7.741], [8.142, 3.76, 7.62], [2.794, 3.078, 8.99], [2.902, 1.402, 13.376], [3.258, 4.145, 11.736], [1.604, 6.165, 13.672], [8.94, 2.442, 7.019], [2.239, 0.499, 6.304], [9.228, 8.556, 6.962], [8.087, 7.658, 6.192], [5.133, 6.892, 8.585], [8.111, 5.044, 6.594], [3.501, 2.99, 6.156], [4.367, 2.756, 9.189], [4.866, 2.257, 6.646], [0.696, 7.132, 12.751], [2.849, 6.98, 5.799], [7.683, 4.506, 11.602], [3.508, 9.333, 8.48], [3.264, 0.193, 7.586], [6.653, 6.576, 8.136], [2.259, 8.384, 8.017], [7.155, 7.748, 10.521], [2.495, 5.23, 12.685], [2.963, 2.698, 12.443], [4.363, 10.009, 11.419], [0.204, 7.961, 6.504], [2.666, 4.213, 10.208], [7.543, 2.18, 10.728], [6.127, 6.361, 12.522], [5.014, 8.625, 11.934], [10.015, 3.003, 10.864], [8.663, 4.085, 9.13], [6.838, 0.836, 10.261], [3.534, 9.749, 10.039], [0.516, 5.429, 14.668], [6.268, 4.739, 12.429], [1.705, 1.99, 9.522], [1.386, 1.131, 13.898], [9.102, 10.183, 6.709], [2.8, 1.732, 5.374], [9.939, 0.973, 8.938], [10.381, 7.986, 24.2], [1.502, 6.277, 17.104], [8.732, 1.157, 17.298], [6.88, 2.738, 24.202], [6.557, 9.006, 15.575], [1.633, 4.031, 24.574], [3.38, 1.263, 22.813], [3.396, 10.38, 18.913], [10.379, 9.237, 22.616], [3.381, 2.737, 24.2], [5.126, 1.187, 19.367], [10.385, 8.949, 20.59], [10.346, 5.033, 18.764], [8.627, 6.324, 19.345], [8.631, 1.592, 24.626], [3.38, 6.514, 22.814], [6.882, 6.513, 22.814], [8.629, 9.281, 24.574], [8.631, 5.4, 23.102], [10.335, 10.045, 18.783], [10.382, 6.515, 22.81], [1.63, 1.59, 24.624], [1.716, 1.228, 19.272], [8.741, 5.156, 20.992], [5.167, 10.332, 20.902], [10.413, 3.709, 20.503], [3.381, 7.987, 24.201], [5.13, 1.591, 24.626], [1.552, 10.4, 20.869], [8.85, 9.418, 16.234], [10.38, 1.264, 22.814], [1.685, 2.649, 20.752], [6.989, 1.987, 15.616], [5.131, 6.841, 24.626], [6.865, 3.738, 20.543], [6.88, 9.236, 22.618], [10.38, 3.988, 22.62], [6.93, 10.26, 18.772], [6.847, 8.88, 20.343], [7.062, 0.257, 16.618], [6.882, 7.986, 24.201], [3.294, 5.169, 19.04], [8.907, 4.021, 16.187], [5.126, 4.031, 24.575], [8.627, 4.033, 24.576], [1.527, 5.141, 20.949], [6.881, 1.264, 22.814], [8.666, 2.653, 20.803], [8.633, 6.84, 24.626], [5.13, 0.15, 23.101], [8.676, 10.361, 20.896], [0.998, 3.531, 16.529], [3.38, 3.987, 22.616], [3.449, 3.803, 20.51], [8.624, 1.208, 19.338], [1.629, 0.151, 23.099], [5.194, 5.081, 20.908], [5.13, 5.401, 23.102], [5.13, 9.281, 24.574], [8.629, 0.152, 23.101], [6.88, 3.986, 22.618], [5.111, 2.587, 20.831], [3.382, 8.946, 20.363], [1.629, 9.281, 24.572], [7.177, 4.971, 18.983], [10.42, 2.199, 19.043], [3.381, 9.235, 22.617], [10.381, 2.737, 24.202], [1.661, 6.324, 19.26], [1.63, 5.401, 23.102], [1.629, 6.84, 24.626], [5.063, 7.86, 20.265], [3.594, 9.389, 16.026], [10.192, 8.706, 17.335], [4.554, 6.825, 16.679], [7.132, 6.033, 15.495], [6.924, 3.907, 15.698], [5.154, 0.936, 17.222], [3.442, 0.635, 16.481], [7.153, 7.568, 18.746], [2.899, 7.838, 18.524], [8.624, 7.83, 20.781], [3.675, 1.508, 14.822], [3.431, 2.356, 18.959], [6.872, 2.248, 19.09], [1.66, 7.827, 20.729], [10.361, 7.56, 18.956], [5.67, 4.199, 16.915], [5.308, 6.125, 18.614], [0.072, 5.057, 16.488], [9.289, 6.972, 16.706], [1.713, 1.028, 17.093], [10.161, 1.928, 15.891], [6.341, 4.064, 13.878], [9.44, 1.479, 13.872], [2.95, 7.578, 16.464], [7.875, 7.676, 15.379], [1.148, 8.831, 16.346]]}, "structure_after_r2SCAN": {"cell_angstrom": [10.5, 10.5, 30.0], "elements": "O O Si O O O O O O O Si O O O Si Si O O Si Si O O Si Si O O Si O Si Si O Si Si Si Si Si O Si Si O Si O Si O O O O O Si O O O O O O Si O O O O O O O Si O O Si O O O O O Hf O O Hf O O O O O Hf Hf Hf O Hf O O O O Hf O O O Hf O O Hf Hf O O O O O O O Hf O O O Hf Hf Hf O O O O O O O O Hf O O O Hf Hf Hf O Hf O Hf O O Hf O O O O Hf Hf Hf O O O Ta O O Ta O Ta O O O O O O O O O Gd Ta O O Gd O O Ta Ta O", "tags": "01011101001011010000100101111100011100000000010100001111011111011111100021121221221111222221221111221121121221112112212122112112122221121122122111111111111111111111111111", "positions_angstrom": [[8.918, 8.432, 8.552], [3.45, -0.017, 12.544], [9.775, 1.052, 7.318], [7.909, 10.133, 10.284], [9.716, 8.354, 11.046], [5.592, 0.539, 11.203], [4.837, 8.443, 8.15], [2.884, 7.059, 14.308], [6.283, 1.078, 8.766], [0.777, 1.049, 6.731], [5.896, 7.31, 11.322], [5.702, 6.305, 5.722], [0.475, 0.61, 11.359], [4.937, 6.666, 10.162], [7.134, 6.383, 6.594], [0.259, 0.453, 12.956], [3.78, 4.45, 5.467], [2.109, 9.531, 5.606], [1.842, 8.138, 6.448], [5.511, 2.351, 8.12], [9.079, 7.517, 13.512], [2.535, 3.349, 7.42], [4.111, 5.93, 6.118], [8.554, 3.451, 10.608], [6.579, 3.515, 7.898], [10.878, 9.36, 13.21], [0.302, 1.648, 10.149], [5.115, 4.167, 11.562], [10.282, 8.04, 12.516], [8.465, 8.638, 10.081], [4.159, 5.885, 7.741], [8.142, 3.76, 7.62], [2.794, 3.078, 8.99], [3.093, 1.363, 13.293], [3.491, 4.058, 11.621], [1.897, 6.156, 13.411], [8.94, 2.442, 7.019], [2.239, 0.499, 6.304], [9.228, 8.556, 6.962], [8.087, 7.658, 6.192], [5.133, 6.892, 8.585], [8.111, 5.044, 6.594], [3.501, 2.99, 6.156], [4.367, 2.756, 9.189], [4.866, 2.257, 6.646], [0.992, 6.992, 12.365], [2.849, 6.98, 5.799], [7.862, 4.505, 11.614], [3.508, 9.333, 8.48], [3.264, 0.193, 7.586], [6.653, 6.576, 8.136], [2.259, 8.384, 8.017], [7.264, 7.683, 10.565], [2.836, 5.144, 12.598], [3.202, 2.597, 12.282], [4.426, 9.944, 11.402], [0.204, 7.961, 6.504], [2.728, 4.218, 10.178], [7.585, 2.171, 10.719], [6.206, 6.291, 12.523], [5.116, 8.582, 11.912], [10.083, 2.946, 10.842], [8.663, 4.085, 9.13], [6.858, 0.832, 10.258], [3.564, 9.713, 10.04], [0.812, 5.463, 14.411], [6.42, 4.68, 12.386], [1.738, 1.969, 9.488], [1.54, 1.177, 13.759], [9.102, 10.183, 6.709], [2.8, 1.732, 5.374], [9.939, 0.973, 8.938], [10.932, 7.829, 23.784], [2.016, 6.182, 16.759], [9.213, 0.952, 17.029], [7.432, 2.582, 23.786], [6.947, 8.859, 15.376], [2.185, 3.875, 24.158], [3.932, 1.106, 22.396], [3.904, 10.257, 18.5], [10.93, 9.081, 22.2], [3.932, 2.58, 23.784], [5.673, 1.068, 19.002], [10.94, 8.785, 20.223], [10.882, 4.914, 18.385], [9.158, 6.225, 18.926], [9.182, 1.436, 24.21], [3.932, 6.357, 22.398], [7.433, 6.356, 22.398], [9.18, 9.125, 24.158], [9.182, 5.244, 22.685], [10.841, 9.922, 18.481], [10.933, 6.359, 22.394], [2.181, 1.434, 24.208], [2.196, 1.104, 18.946], [9.302, 5.045, 20.577], [5.683, 10.199, 20.512], [10.928, 3.6, 20.118], [3.932, 7.83, 23.785], [5.681, 1.434, 24.21], [2.1, 10.246, 20.49], [9.282, 9.266, 15.896], [10.931, 1.108, 22.398], [2.21, 2.537, 20.368], [7.48, 1.892, 15.377], [5.682, 6.684, 24.21], [7.392, 3.634, 20.138], [7.431, 9.08, 22.202], [10.931, 3.831, 22.204], [7.423, 10.148, 18.448], [7.376, 8.746, 19.966], [7.541, 0.129, 16.306], [7.433, 7.829, 23.785], [3.808, 5.014, 18.646], [9.361, 3.913, 15.961], [5.678, 3.875, 24.159], [9.178, 3.876, 24.16], [2.056, 5.014, 20.546], [7.432, 1.107, 22.398], [9.189, 2.551, 20.435], [9.184, 6.684, 24.21], [5.682, -0.006, 22.685], [9.212, 10.218, 20.538], [1.536, 3.445, 16.102], [3.932, 3.83, 22.2], [3.976, 3.657, 20.102], [9.136, 1.081, 19.029], [2.18, -0.005, 22.683], [5.727, 4.946, 20.5], [5.682, 5.245, 22.686], [5.681, 9.124, 24.158], [9.18, -0.005, 22.685], [7.431, 3.829, 22.202], [5.632, 2.474, 20.421], [3.934, 8.815, 19.965], [2.18, 9.125, 24.156], [7.733, 4.878, 18.592], [10.918, 2.084, 18.693], [3.932, 9.079, 22.201], [10.932, 2.58, 23.786], [2.227, 6.205, 18.884], [2.181, 5.245, 22.686], [2.18, 6.684, 24.21], [5.614, 7.744, 19.876], [4.066, 9.336, 15.776], [10.636, 8.608, 17.03], [4.994, 6.643, 16.183], [7.514, 5.868, 15.363], [7.325, 3.789, 15.526], [5.69, 0.834, 16.902], [3.885, 0.557, 16.339], [7.702, 7.495, 18.315], [3.506, 7.687, 18.166], [9.153, 7.703, 20.363], [3.936, 1.48, 14.672], [3.934, 2.187, 18.555], [7.408, 2.126, 18.742], [2.235, 7.697, 20.35], [10.939, 7.433, 18.62], [6.071, 3.984, 16.773], [5.809, 6.014, 18.168], [0.545, 4.928, 16.234], [9.726, 6.833, 16.502], [2.093, 0.897, 16.843], [10.582, 1.835, 15.636], [6.499, 3.944, 13.801], [9.572, 1.122, 13.76], [3.423, 7.5, 16.09], [8.264, 7.526, 15.218], [1.615, 8.76, 16.083]]}, "run_times": ["melt and quench of 2 cells with the learned potential PET-MAD, 64 runs (170 atoms): 2,797 to 6,468 s each on 4 vCPUs (AMD EPYC, Intel Xeon).", "r²SCAN relaxation in VASP, 127 runs (170 atoms): 1,144 to 11,300 s each on 16 vCPUs (AMD EPYC, Intel Xeon).", "HSE06 single point in VASP, 4 runs (170 atoms): 1,618 to 2,633 s each on 16 vCPUs (AMD EPYC)."]}